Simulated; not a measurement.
{"formula": "CaLa2Pt", "space_group": "R3m", "property": "relaxed structure and formation energy", "method": {"name": "r²SCAN", "program": "our DFT code", "known_error": "On alloys and other crystals with few anions or none in our tests, it missed measured formation enthalpies by 0.05 eV per atom and volumes by 1.5% on average. Its competing phases and elements may have used any of our builds. Put on one zero, their energies agreed within 0.13 meV per atom in nine of ten, but about one magnetic run in fifty ended in another state."}, "notes": ["A learned potential took the relaxation's first steps, and DFT finished it. No distortion of lower symmetry was looked for, except any that an order of spins or orbitals brings, so the crystal may be unstable against one.", "The values with spin–orbit coupling rest on a further run, with no atom moved and the spins started along c. All the others leave it out. In our tests on six compounds, our DFT code and VASP differed by 0.01 eV per atom on average in the coupling's effect on the formation energy.", "The hull is built from a list of measured and predicted phases of these elements, in the same method. Most of those were relaxed by a learned potential and then loosely by DFT, which in a few left the potential's cell as it was.", "In our tests the cohesive energies of 22 transition metals missed by 0.4 eV per atom on average, and a compound carries its elements' errors in proportion.", "The states at the Fermi level are averaged over about 0.1 eV.", "A label such as La1 counts that element's sites, in the structure's order.", "The formation energy is relative to fcc Ca, double hcp La and fcc Pt.", "Our list of phases has no other structure of this formula, so none was compared.", "r²SCAN can give a metal moments that are too large, or that the real one lacks, and can choose the wrong order."], "caution": "Some of these results are doubtful; see the notes after them.", "structure": {"cell": {"a": 4.186, "c": 30.01}, "sites": [["Ca", "3a", 0, 0, 0], ["La", "3a", 0, 0, 0.2224], ["La", "3a", 0, 0, 0.4459], ["Pt", "3a", 0, 0, 0.8347]], "relaxed_in": "r²SCAN", "before_relaxation": {"source": "a calculated one from the Alexandria database", "space_group": "R3m", "cell": {"a": 4.224, "c": 29.105}, "sites": [["Ca", "3a", 0, 0, 0], ["La", "3a", 0, 0, 0.2239], ["La", "3a", 0, 0, 0.4461], ["Pt", "3a", 0, 0, 0.8352]]}}, "values": {"formation_energy_eV_per_atom": -0.61, "energy_above_hull_meV_per_atom": 86, "cohesive_energy_eV_per_atom": 4.52, "band_gap_eV": 0.0, "states_at_fermi_level_per_eV_per_atom": 0.69, "unenhanced_sommerfeld_coefficient_mJ_per_K2_per_mol_of_atoms": 1.64, "density_g_per_cm3": 5.61, "volume_Å3_per_atom": 37.96, "magnetic_order": "ferrimagnetic", "kind_of_order_is_decided_in_this_method": false, "net_moment_μB_per_formula_unit": 0.11, "formation_energy_with_spin_orbit_eV_per_atom": -0.596, "band_gap_with_spin_orbit_eV": 0.0, "states_at_fermi_level_with_spin_orbit_per_eV_per_atom": 0.68, "dimensions_of_bonding": 3, "is_polar": true, "nearest_neighbours_Å": {"La–Pt": 2.92, "Ca–La": 4.12}, "neighbours": {"Ca": "6 La (3 at 4.12 and 3 at 4.15 Å) and 6 Ca at 4.19 Å [anticuboctahedron]", "La1": "3 Pt at 2.92 Å, 9 La (3 at 4.09 and 6 at 4.19 Å) and 3 Ca at 4.12 Å", "La2": "3 Pt at 2.93 Å, 9 La (3 at 4.09 and 6 at 4.19 Å) and 3 Ca at 4.15 Å", "Pt": "6 La (3 at 2.92 and 3 at 2.93 Å) [octahedron]"}, "lowest_mixture_of_other_formulas": [{"formula": "La7Pt3", "space_group": "P6_3mc", "share_of_atoms": 0.682, "formation_energy_eV_per_atom": -0.844, "structure_is_from": "the Materials Project"}, {"formula": "Ca4LaPt2", "space_group": "C2/c", "share_of_atoms": 0.159, "formation_energy_eV_per_atom": -0.759, "structure_is_from": "our own calculations"}, {"formula": "Ca", "share_of_atoms": 0.159}], "energy_above_that_mixture_meV_per_atom": 86}, "notes_on_the_results": {"notes": ["The magnetic order is undecided, since the lowest states are too close to rank with confidence."]}, "run_times": {"relaxation_and_ground_state": ["The learned potential PET-MAD, first guess at the structure, which DFT may not use (4 atoms): 14 s on 4 vCPUs (AMD EPYC).", "Our DFT code, r²SCAN single point, 7 runs: from 13 s (4 atoms, 338 k-points, light settings) to 87 s (4 atoms, 1,024 k-points, spin-polarised, light settings) on 4 vCPUs (Intel Xeon), summing to 5.1 min.", "Our DFT code, r²SCAN single point, 3 runs (spin-polarised, light settings): from 69 s (8 atoms, 196 k-points) to 11 min (16 atoms, 256 k-points) on 16 vCPUs (Intel Xeon), summing to 15 min.", "Our DFT code, r²SCAN relaxation, 6 runs: from 21 s (4 atoms, 1,728 k-points, 5 steps) to 3.0 min (8 atoms, 968 k-points, spin-polarised, 4 steps) on 16 vCPUs (Intel Xeon), summing to 8.2 min.", "Our DFT code, r²SCAN relaxation (4 atoms, 338 k-points, 5 steps): 29 s on 4 vCPUs (Intel Xeon).", "Our DFT code, r²SCAN single point with band energies (4 atoms, 1,936 k-points, bands at 180 k-points, spin-polarised): 1.9 min on 16 vCPUs (Intel Xeon).", "Our DFT code, r²SCAN single point with density of states (4 atoms, 968 k-points, spin-polarised): 45 s on 16 vCPUs (Intel Xeon).", "Our DFT code, r²SCAN+SOC single point with density of states (4 atoms, 968 k-points): 2.0 min on 16 vCPUs (Intel Xeon).", "Together these used 7.8 vCPU-hours."]}}